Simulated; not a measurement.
{"formula": "Ba2Ca3Pd2", "space_group": "C2/m", "property": "electric field gradients and quadrupole couplings", "method": {"name": "r²SCAN", "program": "our DFT code", "known_error": "In our tests on 74 crystals, 83 quadrupole couplings of various elements lay typically 10% from the measured ones, and within 25% four times in five, though small ones can be far off."}, "notes": ["The gradients are for atoms at rest. Vzz is the tensor's principal value of largest size. A coupling is the size of eQVzz/h, for the isotope's tabulated quadrupole moment Q (Stone, IAEA, INDC(NDS)-0833, 2021). A site's number counts its element's sites in the structure's order.", "The gradient at Pd is what is left of large parts that cancel. In our repeats of gradients over 0.3 × 10²¹ V/m² that passed our other checks, our DFT code's and VASP's sizes differed by over a quarter at 3 of 36 sites of Pd and 12 of 55 of Pt."], "caution": "Some of these results are doubtful; see the notes after them.", "values": {"sites": {"Ba": {"Vzz_1e21_V_per_m2": -5.61, "asymmetry": 0.45, "Vzz_axis": "at 41° to its shortest bond (to Pd)", "isotope": "137Ba", "quadrupole_coupling_size_MHz": 32.0, "highest_NQR_line_MHz": 16.5}, "Ca1": {"Vzz_1e21_V_per_m2": 2.98, "asymmetry": 0.04, "isotope": "43Ca", "quadrupole_coupling_size_MHz": 2.94, "highest_NQR_line_MHz": 0.629}, "Ca2": {"Vzz_1e21_V_per_m2": 1.02, "asymmetry": 0.16, "isotope": "43Ca", "quadrupole_coupling_size_MHz": 1.01, "highest_NQR_line_MHz": 0.216}, "Pd": {"Vzz_1e21_V_per_m2": 4.6, "asymmetry": 0.88, "isotope": "105Pd", "quadrupole_coupling_size_MHz": 73.4, "highest_NQR_line_MHz": 19.8}}}, "structure": {"cell": {"a": 13.387, "b": 4.252, "c": 9.694, "beta": 116.64}, "sites": [["Ba", "4i", 0.3354, 0, 0.2092], ["Ca", "2a", 0, 0, 0], ["Ca", "4i", 0.1303, 0, 0.4237], ["Pd", "4i", 0.3356, 0, 0.7624]], "relaxed_in": "r²SCAN", "starting_structure": "a calculated one from the Alexandria database"}, "ground_state": {"method": "r²SCAN", "program": "our DFT code", "energy_above_hull_meV_per_atom": 48, "magnetic_order": "none"}, "notes_on_the_results": {"notes": ["At Ca1, Ca2 and Pd, a coarser mesh of k-points may change the gradient by up to a quarter, or by 0.04 × 10²¹ V/m² where it is small.", "Where the asymmetry is near 1, Vzz's sign and axis say little."]}, "run_times": {"this_property": ["Our DFT code, r²SCAN single point with electric field gradients, 2 runs (7 atoms): 14 s (735 k-points) and 24 s (1,701 k-points) on 16 vCPUs (AMD EPYC)."]}}